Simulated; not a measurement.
{"formula": "PbCu6O2(SeO3)2Cl5", "space_group": "C2/m", "property": "relaxed structure and formation energy", "method": {"name": "r²SCAN+rVV10", "program": "our DFT code", "known_error": "On layered crystals in our tests, it missed measured formation enthalpies by 0.08 eV per atom and volumes by 1.9% on average. Its competing phases and elements may have used any of our builds. Put on one zero, their energies agreed within 0.13 meV per atom in nine of ten, but about one magnetic run in fifty ended in another state."}, "notes": ["A learned potential took the relaxation's first steps, and DFT finished it. No distortion of lower symmetry was looked for, except any that an order of spins or orbitals brings, so the crystal may be unstable against one.", "The values with spin–orbit coupling rest on a further run, with no atom moved and the spins started along c. All the others leave it out. In our tests on six compounds, our DFT code and VASP differed by 0.01 eV per atom on average in the coupling's effect on the formation energy.", "The hull is built from a list of measured and predicted phases of these elements, in the same method. Most of those were relaxed by a learned potential and then loosely by DFT, which in a few left the potential's cell as it was.", "In our tests the cohesive energies of 22 transition metals missed by 0.4 eV per atom on average, and a compound carries its elements' errors in proportion.", "Without spin–orbit coupling, which lowers free atoms of Tl, Pb, Bi and Po, the cohesive energy is too high.", "A label such as Cu1 counts that element's sites, in the structure's order.", "Our list of phases has no other structure of this formula, so none was compared.", "r²SCAN binds monovalent Cu in oxides too weakly against divalent Cu and the metal, by about 0.1 eV for each Cu atom in our test against measurement. So it makes Cu₂O unstable against CuO and Cu, though the real one is stable. r²SCAN binds monovalent Cu in halides too weakly against divalent Cu and the metal, by 0.3 to 0.5 eV for each Cu atom in our tests against measurement. So it makes the real CuCl, CuBr and CuI unstable, and halides with less Cu too stable.", "Without a U, the gap in r²SCAN+rVV10 of a compound with moments on an open d shell can be several times too narrow.", "r²SCAN+rVV10 can choose the wrong magnetic order, or give one to a crystal that really has none."], "caution": "Some of these results are doubtful; see the notes after them.", "values": {"formation_energy_eV_per_atom": -0.892, "energy_above_hull_meV_per_atom": 16, "cohesive_energy_eV_per_atom": 3.74, "band_gap_eV": 0.41, "gap_is_direct": false, "least_direct_gap_eV": 0.44, "density_g_per_cm3": 4.71, "volume_Å3_per_atom": 16.85, "magnetic_order": "antiferromagnetic", "kind_of_order_is_decided_in_this_method": true, "net_moment_μB_per_formula_unit": 0.0, "formation_energy_with_spin_orbit_eV_per_atom": -0.877, "band_gap_with_spin_orbit_eV": 0.37, "dimensions_of_bonding": 3, "is_polar": false, "nearest_neighbours_Å": {"Se–O": 1.69, "Cu–O": 1.89, "Cu–Cl": 2.09, "Pb–O": 2.41}, "neighbours": {"Pb": "3 O (2 at 2.41 and 1 at 2.42 Å) and 4 Cl (1 at 3.01, 1 at 3.02 and 2 at 3.32 Å) [1 more Cl at 3.45 Å]", "Cu1 and Cu2": "2 Cl at 2.09 to 2.10 Å (180° apart)", "Cu3 and Cu5": "3 O at 1.89 to 2.00 Å and 1 Cl at 2.25 to 2.30 Å [CuO₃Cl square, angles 74 to 101°; more Cl from 3.07 Å]", "Cu4": "3 O (1 at 1.93 and 2 at 2.12 Å) and 2 Cl at 2.23 and 2.34 Å [distorted CuO₃Cl₂ trigonal bipyramid]", "Cu6": "4 O (2 at 1.91, 1 at 1.96 and 1 at 1.97 Å), 2 Cl at 2.78 and 2.98 Å and 3 Cu (1 at 2.98, 1 at 3.06 and 1 at 3.07 Å) [CuO₄Cl₂ octahedron, uneven bonds, angles 81 to 98°]", "Se1 and Se2": "3 O at 1.69 to 1.74 Å [SeO₃ trigonal pyramid]", "Cl1": "3 Cu (1 at 2.09 and 2 at 2.78 Å)", "Cl2": "1 Cu at 2.30 Å and 3 Pb (1 at 3.01 and 2 at 3.32 Å)", "Cl3": "1 Cu at 2.23 Å and 1 Pb at 3.02 Å (Cu–Cl–Pb 133°)", "Cl4": "2 Cu at 2.25 and 2.34 Å (82° apart)", "Cl5": "3 Cu (1 at 2.10 and 2 at 2.98 Å)", "O1, O3 and O5": "1 Se at 1.69 to 1.74 Å and 2 Cu at 1.95 to 2.12 Å", "O2": "3 Cu (1 at 1.90 and 2 at 1.91 Å) and 1 Pb at 2.42 Å", "O4": "4 Cu (1 at 1.89, 2 at 1.91 and 1 at 1.93 Å)", "O6": "1 Se at 1.71 Å, 1 Cu at 1.96 Å (Se–O–Cu 127°) and 1 Pb at 2.41 Å"}, "shortest_distances_of_other_pairs_Å": {"Cu–Se": 3.28, "Pb–Cu": 3.44, "Pb–Se": 3.71}, "lowest_mixture_of_other_formulas": [{"formula": "Cu5O2(SeO3)2Cl2", "space_group": "P2_1/c", "share_of_atoms": 0.687, "formation_energy_eV_per_atom": -0.837, "structure_is_from": "the Materials Project"}, {"formula": "PbCl2", "space_group": "Pnma", "share_of_atoms": 0.136, "formation_energy_eV_per_atom": -1.464, "structure_is_from": "the Materials Project"}, {"formula": "CuO", "space_group": "C2/c", "share_of_atoms": 0.081, "formation_energy_eV_per_atom": -0.803, "structure_is_from": "the Materials Project"}, {"formula": "CuCl2", "space_group": "C2/m", "share_of_atoms": 0.076, "formation_energy_eV_per_atom": -0.804, "structure_is_from": "the Materials Project"}, {"formula": "CuSe2Cl", "space_group": "P2_1/c", "share_of_atoms": 0.02, "formation_energy_eV_per_atom": -0.38, "structure_is_from": "the Materials Project"}], "energy_above_that_mixture_meV_per_atom": 16}, "measured": ["Measured at an unlisted temperature: a = 18.496 Å, b = 6.145 Å, c = 15.298 Å and β = 119.31° (Kovrugin et al., Chemical Communications, 2015; COD 7117216). The relaxed volume is 2.2% smaller. In the measured cell, the relaxed fractional coordinates put every atom within 0.11 Å of its measured place.", "Measured: density 4.606 g/cm³ (allochalcoselite, monoclinic, calculated from X-ray cell).", "Measured: volume 17.23 Å³/atom (diffraction)."], "structure": {"cell": {"a": 18.282, "b": 6.058, "c": 15.342, "beta": 119.24}, "sites": [["Pb", "4i", 0.2079, 0, 0.3611], ["Cu", "2a", 0, 0, 0], ["Cu", "2d", 0, 0.5, 0.5], ["Cu", "4i", 0.0681, 0, 0.4652], ["Cu", "4i", 0.3478, 0, 0.1634], ["Cu", "4i", 0.4391, 0, 0.0448], ["Cu", "8j", 0.0136, 0.2463, 0.2568], ["Se", "4i", 0.1302, 0, 0.7094], ["Se", "4i", 0.3556, 0, 0.7994], ["Cl", "4i", 0.0638, 0, 0.9185], ["Cl", "4i", 0.2122, 0, 0.5595], ["Cl", "4i", 0.234, 0, 0.1811], ["Cl", "4i", 0.3005, 0, 0.9915], ["Cl", "4i", 0.413, 0, 0.5522], ["O", "4i", 0.0544, 0, 0.5839], ["O", "4i", 0.0686, 0, 0.342], ["O", "4i", 0.4397, 0, 0.9183], ["O", "4i", 0.4589, 0, 0.1775], ["O", "8j", 0.0948, 0.2203, 0.746], ["O", "8j", 0.1176, 0.2836, 0.2506]], "relaxed_in": "r²SCAN+rVV10", "before_relaxation": {"source": "a measured one from the Crystallography Open Database", "space_group": "C2/m", "cell": {"a": 18.496, "b": 6.145, "c": 15.298, "beta": 119.31}, "sites": [["Pb", "4i", 0.2036, 0, 0.3617], ["Cu", "2a", 0, 0, 0], ["Cu", "2d", 0, 0.5, 0.5], ["Cu", "4i", 0.0683, 0, 0.4659], ["Cu", "4i", 0.3535, 0, 0.1707], ["Cu", "4i", 0.4403, 0, 0.0459], ["Cu", "8j", 0.0144, 0.2456, 0.2565], ["Se", "4i", 0.1282, 0, 0.7092], ["Se", "4i", 0.3567, 0, 0.799], ["Cl", "4i", 0.062, 0, 0.9191], ["Cl", "4i", 0.2106, 0, 0.5604], ["Cl", "4i", 0.2402, 0, 0.1865], ["Cl", "4i", 0.3023, 0, 0.9916], ["Cl", "4i", 0.4132, 0, 0.5525], ["O", "4i", 0.0541, 0, 0.5847], ["O", "4i", 0.0686, 0, 0.3418], ["O", "4i", 0.4396, 0, 0.9176], ["O", "4i", 0.4603, 0, 0.1795], ["O", "8j", 0.0937, 0.2142, 0.7467], ["O", "8j", 0.118, 0.2868, 0.2509]]}}, "notes_on_the_results": {"notes": ["Through its 4 Cl and 3 O, Pb shares edges with 2 Pb and 3 Cu, and corners with 2 Pb, 3 Cu and 2 Se. Through its 1 to 2 Cl and 0 to 4 O, each Cu shares edges with 0 to 1 Pb and 0 to 3 Cu, and corners with 0 to 2 Pb, 0 to 4 Cu (Cu–Cl/O–Cu 108 to 117°) and 0 to 2 Se. Through its 3 O, Se1 shares corners with 6 Cu. Through its 3 O, Se2 shares corners with 2 Pb and 4 Cu.", "The formation energy is relative to fcc Pb, fcc Cu, trigonal Se, Cl₂ molecules and O₂ molecules.", "The relaxed crystal is itself among the listed phases, one from the Materials Project, and the Materials Project or the COD lists a sample in its space group.", "The band gap is indirect, from the zone-boundary point k = (0.5, 0.5, −0.5) to Γ. The least direct gap lies at Γ. Here k is in the reciprocal axes of the conventional cell.", "Spin–orbit coupling changes the gap by at most a third, and on average narrows the direct gaps by under a third of the least one, so the bands are taken not to be inverted by it. Its band edges weren't searched for again with spin–orbit coupling, so its gap with that may be too wide."]}, "run_times": {"relaxation_and_ground_state": ["The learned potential PET-MAD, first guess at the structure, which DFT may not use (44 atoms): 16 s on 4 vCPUs (AMD EPYC).", "Our DFT code, r²SCAN+rVV10 single point, 66 runs: from 16 s (44 atoms, 36 k-points, spin-polarised, light settings) to 2.1 min (88 atoms, 18 k-points, spin-polarised, light settings) on 16 vCPUs, summing to 49 min.", "Our DFT code, r²SCAN+rVV10 relaxation, 10 runs (44 atoms, spin-polarised): from 43 s (72 k-points, 2 steps) to 3.8 min (72 k-points, 8 steps) on 16 vCPUs, summing to 22 min.", "Our DFT code, r²SCAN+rVV10 single point with band energies, 3 runs (44 atoms, spin-polarised): from 57 s (24 k-points, bands at 9 k-points) to 5.0 min (72 k-points, bands at 52 k-points) on 16 vCPUs, summing to 8.4 min.", "Our DFT code, r²SCAN+rVV10+SOC single point with band energies (44 atoms, 24 k-points, bands at 9 k-points): 3.0 min on 16 vCPUs (AMD EPYC).", "Together these used 22 vCPU-hours."]}}